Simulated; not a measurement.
{"film": "amorphous InGaZnO₄ (cooled at 3 K/ps)", "defect": "one added H", "series": "Added H atoms in amorphous InGaZnO₄ (cooled at 3 K/ps), from site to site", "method": "Plane-wave PAW DFT in our DFT code, at the one k-point (¼, ¼, ¼) and at the film's own fixed lattice. r²SCAN found the structures, with the middle of a smooth cutoff at 330 eV in the searches and then at 540 eV. HSE06, DD-PBE0 and HISS are single points at those structures, at 510 eV. DD-PBE0 has 1/ε∞ = 0.275 of exact exchange, by the film's calculated ε∞, and HISS is a double range-separated hybrid. An even number of electrons was relaxed without spin, and then tested for a lower magnetic state in r²SCAN, but in the hybrids only at saddles with a narrow gap. \"HSE06, relaxed\" is no single point, but has each structure converged again in HSE06. At each charge DFT relaxed starting structures about the site, and for a full shell that stayed there a learned potential proposed more. The lowest form at the site was taken, which needn't be the lowest in the cell. Where hops were searched, it then settled, step by step, into any lower minimum that it reaches with its electrons kept, either over less than 0.2 eV or, if that minimum is no hop away, by a way no higher than its lowest hop. Values are for the settled form unless they say otherwise. H was searched throughout one sphere, of radius 3.5 Å about an O, so its forms lie at different places. At +1 it's a hydroxyl. At −1 it was searched as H⁻ on metal, and separately as a hydroxyl beside two electrons that metals trap within 4.2 Å of the H, and a level takes the lower of those in each method unless it says otherwise. That second search mostly began by drawing two metals together as the O between them made way. It had no learned potential, hops or settling, so how fast its form arises is unknown, and charge 0 wasn't started from it. A formation energy has the Fermi level at the conduction edge, counts O from ½O₂ and H from ½H₂ at rest, and has Kumagai and Oba's correction for a charge's images. A level (q/q′) is the Fermi level at which those charges tie. Levels are counted from the same method's conduction edge in the perfect cell, with its atoms at rest, so a negative one is in the gap and a positive one in the band. That edge is at Γ, from a 2×2×2 mesh. Electrons that spread over more than a quarter of the atoms are the band's, and give no value. Atoms' shares and charges, lengths and harmonic wavenumbers are r²SCAN's. A free energy adds the ideal gas and three modes for each atom that comes or goes, and no other change in the film's vibrations or edges. To see whether the glass itself had relaxed, each full shell's form was undone, with any missing O put back in the best of up to 25 holes. A form one hop away wasn't, and may include such a gain. It's the end of one of the lowest few hops, and others may end lower. In, Ga and Zn count as bonded to O within 2.65, 2.35 and 2.5 Å, and to H within 2.45, 2.2 and 2.25. A bond to O is broken or made if it passes that by 0.15 Å on both sides. Coordinates are in Å from the O, the vacant site, the H or the middle of two H.", "film's_making": "The film is modelled by 8 cubic, periodic and stoichiometric cells of 168 atoms, with no surface and no hydrogen of their own. A learned potential cooled each from a melt, at 3 K/ps from 1,900 to 700 K, at no pressure. r²SCAN relaxed the cells to zero pressure, though a cube keeps a shear stress of about 1 GPa, and aged them: it put a vacancy (neutral, and +2) or a proton at each O, or a hydride beside each metal atom, relaxed, undid that and relaxed again, and kept any form that was over 0.04 eV lower with no O–O or metal–metal bond. A wider search can still find lower ones. A sputtered or ALD film isn't made so, and its structure may differ.", "known_errors": "At 34 sites r²SCAN's search was repeated with twice the effort and another seed. Of their 60 forms, 49 kept their energy within 0.05 eV. Seven came out lower, by up to 0.4 eV (about 30% of r²SCAN's gap), and four higher, by up to 0.75. Forms in five compositions were relaxed again in cells eight times as large, in r²SCAN at the lower cutoff and with no new search. Some bare vacancies then gave their electrons to the band, and fell by 0.4 to 1.5 eV (30% of r²SCAN's gap or more), so the small cell can hold forms that a film wouldn't. They were all three neutral ones whose filled level lay within 0.3 eV of the conduction edge, three of 13 from there to 0.7, and seven of nine at +1 within 0.6, but none of 13 deeper forms. With electrons kept at the defect, 39 levels moved by 0.05 eV (root mean square; 4% of that gap), and 81 formation energies by 0.06, but 20 others, in which more than five atoms move over 0.5 Å, by 0.18 (15%). At the same structures, 16 r²SCAN levels differed in VASP by 0.04 eV, and 40 formation energies by 0.07 (root mean squares; 3 and 5% of the gap). From each method's conduction edge, 29 levels lay on average 0.57 eV higher in r²SCAN than in the RPA with G₀W₀'s edge, and 0.40 higher in HSE06 (19 and 14% of G₀W₀'s gap). DD-PBE0's and HISS's differed from the RPA's by 2 and 5% of it (root mean squares), though their gaps are 17% wider. Those tests were made before the hydroxyl was searched at −1. With about twice the starts its energy stayed within 0.05 eV at 17 of 24 sites, fell at six, by up to 0.3 eV (about 25% of r²SCAN's gap), and rose at one, by 0.4. A site then also starts from the whole cell's other minima, which lowered about one in eight, by a median of 0.3 eV and up to 1.2. Others may be missed by as much. In cells eight times as large, 20 forms with two electrons trapped beside one H were relaxed again too. Five of the nine whose filled level lay over r²SCAN's conduction edge or within 0.3 eV of it gave them to the band, but none of 11 deeper ones. With their electrons kept, their levels moved by 0.05 eV (root mean square; 3% of r²SCAN's gap). With the hydroxyl, 13 r²SCAN levels differed in VASP by 0.02 eV (2% of the gap), and 11 lay on average 0.57 eV over the RPA's, HSE06's 0.36 over, DD-PBE0's 0.04 under and HISS's 0.06 over (19, 12, 1 and 2% of G₀W₀'s gap). The correction for images puts its whole charge at the H, which by a model of two point charges lowers its level by about 0.02 eV.", "lab_check": "We found no measured thermodynamic level or formation energy of this defect in an amorphous film, so those and their trends with composition are unchecked. r²SCAN and HSE06 make H a shallow donor in crystalline ZnO, In₂O₃ and β-Ga₂O₃, as H or muonium is observed to be, while DD-PBE0 and HISS put its (+1/−1) level 0.3 eV under β-Ga₂O₃'s conduction edge. In dense amorphous InGaZnO₄ each method makes the lowest H⁺ stabler than the lowest H⁻ up to the conduction edge, in all eight cells, and in HSE06 no neutral atom was stable at any of 58 sites, as measured carriers and muons imply. A hydroxyl beside two trapped electrons, which was searched after that check, is stabler than the cell's lowest H⁺ at the edge in one of them in DD-PBE0 and HISS, and in none in r²SCAN or HSE06. With no bar set, H⁻'s filled level there (at the 50 or so sites where it stood out from the valence band) was on average 27% shallower in HSE06 than a measured state that grows with H but may be OH's, and 3 to 6% deeper in HISS and DD-PBE0. Five of hydrogen's harmonic wavenumbers in crystalline ZnO and In₂O₃ were 5.3% from measured ones in r²SCAN (root mean square, with the stretches' anharmonicity taken out), which just misses our bar of 5%. HSE06's gap of amorphous InGaZnO₄ is 21% under measured ones, and DD-PBE0's and HISS's are 8 to 9% over.", "cell": {"atoms": "In24 Ga24 Zn24 O96", "side_Å": 12.88, "film's_density_g/cm³": 5.88}, "site": "cell 5, site 73, an O that was chosen at random, apart from its cell's others", "cell's_gap_eV": {"r²SCAN": 1.35, "HSE06": 2.49, "DD-PBE0": 3.43, "HISS": 3.4, "HSE06, relaxed": 2.57}, "calculated_static_permittivity_in_the_correction": 12.8, "charges": [{"charge": "+1", "starting_structures": "58, of which 16 went to another place or bonding", "hydrogen_is": "a hydroxyl", "hydrogen": [{"nearest_O_Å": 1.032, "next_O_Å": 1.5, "between_those_O_Å": 2.52, "nearest_O's_metals": "Zn at 1.90 Å (4 O), Zn at 1.95 Å (4 O), Zn at 2.03 Å (5 O)", "Bader_charge_e": 0.63}], "from_the_chosen_site_Å": 3.46, "film's_change": {"furthest_move": "Zn by 1.43 Å", "move_over_0.5_Å": "2 Zn and 2 O", "bonds_broken": "5 Zn–O", "bonds_made": "3 Zn–O"}, "atoms_within_3.5_Å_xyz": "H 0.00 0.00 0.00; O -0.47 0.53 0.75; O 0.84 -0.72 -1.00; Zn -1.80 1.48 -0.23; Zn 1.01 1.44 1.63; Zn -1.17 -0.88 2.03; Ga 2.58 -0.27 -0.36; O -2.16 0.20 -1.65; O -0.35 -2.53 1.36; In 0.55 -2.85 -0.46; In -0.57 -0.93 -2.80; O 2.66 0.48 1.37; O 1.00 3.01 0.27; O -1.44 -2.52 -1.62; O -3.04 -0.74 1.32; O -0.30 1.14 -3.24", "H's_wavenumbers_cm⁻¹": [2428, 1296, 1182], "formation_energy_eV": {"r²SCAN": -0.95, "HSE06": -0.78, "DD-PBE0": -0.4, "HISS": -0.54, "HSE06, relaxed": -0.75}, "of_which_the_images'_correction_in_r²SCAN_eV": 0.09, "to_add_for_a_free_energy_eV": {"for its H, against 0.05 bar of H₂": {"100 °C": 0.42}}}, {"charge": "0", "searched_without": "any start from the hydroxyl beside trapped electrons, which with one electron may be a form too, and the lowest", "starting_structures": "2, of which 1 trapped their charge elsewhere in the film and 1 gave electrons to the conduction band", "no_form": "r²SCAN found none here, and the hybrids weren't tried."}, {"charge": "−1", "searched_as": "H⁻ on metal", "starting_structures": "45, of which 5 went to another place or bonding and 12 gave electrons to the conduction band", "hydrogen_is": "H on metal", "hydrogen": [{"nearest_O_Å": 2.766, "its_metals": "In at 1.70 Å (3 O)", "Bader_charge_e": -0.32}], "from_the_chosen_site_Å": 3.09, "film's_change": {"furthest_move": "O by 2.31 Å", "move_over_0.5_Å": "2 O and 1 Ga", "bonds_broken": "1 In–O and 1 Ga–O", "bonds_made": "1 In–O"}, "atoms_within_3.5_Å_xyz": "H 0.00 0.00 0.00; In -1.01 0.55 1.25; Zn 0.89 1.32 -1.87; Ga 1.27 -1.92 -1.42; Ga -1.74 -0.54 -2.04; O -1.03 1.20 -2.27; O 2.00 -1.95 0.26; O -0.42 -1.81 -2.15; O 2.04 2.02 -0.27; O 1.91 -0.31 -2.18; O -2.79 -0.96 -0.58; O -0.13 2.31 2.02; O -0.34 -2.53 1.94; O -2.86 1.60 0.77; O -1.81 -0.29 2.97", "H's_wavenumbers_cm⁻¹": [1843, 541, 486], "formation_energy_eV": {"r²SCAN": 1.72, "HSE06": 1.58, "DD-PBE0": 1.17, "HISS": 1.17, "HSE06, relaxed": 1.55}, "of_which_the_images'_correction_in_r²SCAN_eV": 0.12, "a_lower_form_one_hop_away": {"hop": "from H on metal to a hydroxyl", "barrier_in_r²SCAN_eV": 0.53, "formation_energy_eV": {"r²SCAN": 0.99, "HSE06": 0.72, "DD-PBE0": 0.33, "HISS": 0.4, "HSE06, relaxed": 0.67}}, "to_add_for_a_free_energy_eV": {"for its H, against 0.05 bar of H₂": {"100 °C": 0.29}}}, {"charge": "−1", "searched_as": "a hydroxyl beside two trapped electrons", "starting_structures": "97, of which 64 gave electrons to the conduction band, 12 went to another place or bonding and 1 trapped their charge elsewhere in the film", "hydrogen_is": "a hydroxyl", "hydrogen": [{"nearest_O_Å": 1.026, "next_O_Å": 1.47, "between_those_O_Å": 2.46, "nearest_O's_metals": "Ga at 1.96 Å (5 O), In at 2.40 Å (6 O), In at 2.53 Å (4 O), In at 2.57 Å (6 O)", "Bader_charge_e": 0.62}], "trapped_electrons": {"of_the_highest_filled_level": "In with 4 O has 20% (and gains 0.59 e), In with 4 O has 16% (and gains 0.48 e)", "closest_of_those_metals": "In–In at 2.82 Å, against 3.20 in the perfect film"}, "from_the_chosen_site_Å": 3.18, "film's_change": {"furthest_move": "O by 1.30 Å", "move_over_0.5_Å": "5 O", "bonds_broken": "2 In–O and 3 Zn–O", "bonds_made": "3 In–O, 2 Ga–O and 1 Zn–O"}, "atoms_within_3.5_Å_xyz": "H 0.00 0.00 0.00; O 0.80 0.03 -0.65; O -1.23 0.38 0.70; In -0.55 2.20 -0.47; Ga 0.09 -0.44 -2.41; In 1.26 -2.18 0.18; O -1.17 1.06 -2.29; Ga -1.02 1.10 2.39; O 0.35 -2.23 -1.79; Zn -2.90 -0.47 0.28; O 1.05 -1.71 2.19; O -0.22 2.71 1.68; O 2.56 1.00 1.65; In 3.24 0.60 -0.33; Ga 1.90 -0.23 2.86", "H's_wavenumbers_cm⁻¹": [2501, 1277, 1117], "trapped_electrons'_Kohn–Sham_level_eV": {"r²SCAN": -0.31, "HSE06": -0.91, "DD-PBE0": -1.75, "HISS": -1.42, "HSE06, relaxed": -1.05}, "formation_energy_eV": {"r²SCAN": 1.18, "HSE06": 0.9, "DD-PBE0": 0.51, "HISS": 0.64, "HSE06, relaxed": 0.88}, "of_which_the_images'_correction_in_r²SCAN_eV": 0.04, "to_add_for_a_free_energy_eV": {"for its H, against 0.05 bar of H₂": {"100 °C": 0.42}}, "relaxed_at_+1,_in_r²SCAN_at_the_lower_cutoff": {"over_the_form_given_at_+1_eV": 0.74, "film's_furthest_atom_from_its_first_place_Å": 0.55}}], "level_(+1/−1)_from_the_conduction_edge_eV": {"r²SCAN": 1.06, "HSE06": 0.84, "DD-PBE0": 0.46, "HISS": 0.59, "HSE06, relaxed": 0.81}, "that_level_with_each_form_at_−1_eV": {"searched as H⁻ on metal": {"r²SCAN": 1.33, "HSE06": 1.18, "DD-PBE0": 0.79, "HISS": 0.86, "HSE06, relaxed": 1.15}, "searched as a hydroxyl beside two trapped electrons": {"r²SCAN": 1.06, "HSE06": 0.84, "DD-PBE0": 0.46, "HISS": 0.59, "HSE06, relaxed": 0.81}}, "that_level_with_the_lower_forms_one_hop_away_eV": {"r²SCAN": 0.97, "HSE06": 0.75, "DD-PBE0": 0.36, "HISS": 0.47, "HSE06, relaxed": 0.71}, "stable_charge_at_the_conduction_edge,_before_any_hop": {"r²SCAN": "+1", "HSE06": "+1", "DD-PBE0": "+1", "HISS": "+1", "HSE06, relaxed": "+1"}, "those_methods_agree_on_it": true, "notes": ["At charge +1, the film doesn't go back once the defect is undone, but in r²SCAN stays 0.16 eV over where it began.", "In the first form at −1, the film doesn't go back once the defect is undone, but in r²SCAN stays 1.18 eV over where it began."], "note_on_the_runs": "A run of rough relaxations has up to four, with the time of all and the steps of the longest.", "run_times": ["rough r²SCAN relaxations of a search, in our DFT code, 31 runs (168 to 169 atoms): 42 to 592 s each on 8 vCPUs (AMD EPYC, Intel Xeon).", "relaxations with a learned potential, and not DFT, 2 runs (169 atoms): 6 to 10 s each on one shared H100.", "rough r²SCAN relaxations of a search, in our DFT code, 30 runs (168 to 169 atoms): 89 to 2,243 s each on 4 vCPUs (AMD EPYC, Intel Xeon).", "r²SCAN relaxation and single point, in our DFT code, 6 runs (168 to 169 atoms): 199 to 273 s each on 8 vCPUs (AMD EPYC, Intel Xeon).", "single points in HSE06, DD-PBE0, HISS, with the search for lower states, in our DFT code, 2 runs (169 atoms): 38 to 68 s each on one H100.", "HSE06 relaxation and single point, in our DFT code, 2 runs (169 atoms): 21 to 28 s each on one H100.", "r²SCAN force constants by finite differences, in our DFT code, 3 runs (169 atoms): 214 to 914 s each on 8 vCPUs (AMD EPYC, Intel Xeon).", "single points in HSE06, DD-PBE0, HISS, with the search for lower states, in our DFT code, 2 runs (168 to 169 atoms): 40 to 54 s each on one H200.", "HSE06 relaxation and single point, in our DFT code, 2 runs (168 to 169 atoms): 23 to 27 s each on one H200.", "the molecule H₂ in each method, in our DFT code (2 atoms): 149 s on 8 vCPUs (AMD EPYC).", "single points in r²SCAN, HSE06, DD-PBE0, HISS, with the search for lower states, in our DFT code (168 atoms): 118 s on one H200.", "single points in HSE06, with the search for lower states, in our DFT code (168 atoms): 39 s on one H200."]}